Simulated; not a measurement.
{"title": "Infrared bands before and after a step.", "sort": "first ligand exchange", "process": "Steps of this sort occur in a precursor's half-cycle of atomic layer deposition. These molecules and this surface are one of many combinations that were calculated for comparison, and need not be a working process.", "equation": "O–H* + HfCl₄ → O–HfCl₃* + HCl", "notation": "A star marks what is bound to the surface.", "molecules": ["HfCl₄, hafnium tetrachloride", "HCl, hydrogen chloride"], "series": [{"series": "on several surfaces: HfCl₄ binds at X–H and loses Cl as HCl", "what_changes": "the surface"}, {"what_changes": "the central atom M", "here": "Hf"}, {"what_changes": "the ligand L", "here": "Cl"}], "method": {"structures": "The slab was cut from the bulk crystal, with 7 atomic layers and an H-capped back. The lowest 2 layers and their H are held. The best arrangements from annealing with the learned potential PET-MAD-S were at most 0.01 eV lower in DFT. The cell has r²SCAN+rVV10's own lattice constants. A learned potential (or in a few steps a rule) proposed the step's product, and r²SCAN+rVV10 in our DFT code relaxed it and the surface before the step. Lower forms may exist. The periodic cell is 11.31 by 11.31 Å at 90°, with about 10 Å of vacuum along z. For this record each method relaxed all but the 32 held atoms again, in that same cell, by our quasi-Newton optimiser on VASP's forces, to 0.015 eV/Å unless a doubt says otherwise.", "dft": "Plane-wave PAW DFT in VASP 6.6.1, with a cutoff of 520 eV, a 2×2 mesh of k-points shifted from Γ by 0.5 and 0.5 of a step, Gaussian smearing of 0.01 eV, a dipole correction, and no spin unless a note says so. The slab's Ge has no semicore shells, but for some or all of the atoms that move. A value is r²SCAN+rVV10's unless it names another method.", "vibrations": "Each method's force constants are from central differences of its forces, at ±0.03 Å, or ±0.015 Å for an H on C, N, O, F or another H. Only the atoms whose positions are listed move: the added and the reacting groups, some other groups whose bond to H the step stretches, shortens or turns, and some of the atoms that hold them. The others are held in place, and atoms that a translation of the slab relates share their constants.", "bands": "A band gathers nearby modes with one assignment, and gives their summed intensity and their mean wavenumber, weighted by the intensities of r²SCAN+rVV10's modes. Another method's modes, and those with every moving H replaced by D, are matched by overlap, and left out where that is poor. Modes under 300 cm⁻¹ aren't given, nor the slab's own, nor most that are dark because like groups move out of phase. A band's coupling is the kinetic energy that the held neighbours would have as free masses, as a share of its own. It's stated from 4%, where the band is less sure, and the band is left out from 8%, or from 30% for a ligand's own motion. Some that are given still lie among the slab's own phonons, and would mix with them.", "assignments": "Our code makes the assignments, by each bond's share of the potential energy and the bends' kinetic energies. Shares are rough for bends, and for bonds in a ring or a bridge, so a name with a share under half is unsure too. “On” lists a group's bonded neighbours, and a dash says nothing of a bond's order. Symmetric and antisymmetric compare a bridge's bonds to like atoms, and otherwise the like bonds of the atom that is named first. A group is called hydrogen-bonded if its H points towards a C, N, O or F within 2.2 Å, and weakly so within 2.6 Å. Those limits are 2.3 and 2.9 Å for a heavier chalcogen or halogen, and 1.8 and 2.05 Å for a hydride. A force constant is the Cartesian one between the bond's two atoms, along the bond, and not a valence one.", "intensities": "An intensity is the usual double-harmonic one, per mole of cells, for only the named directions of the field. The normal one is from the slope of the whole cell's dipole, so it includes the slab's screening, and is that for a field in the vacuum. That slope is found from the forces in fields of ±0.1 V/Å. The in-plane one sums both directions, from PBEsol's Born charges by perturbation theory, with no dipole correction. These are rough on so few k-points, and what their sum misses zero by is taken off the slab's own heavy atoms. ", "anharmonicity": "“With anharmonicity” is an estimate for stretches of H, which takes each bond as a Morse oscillator whose exponent is from DFT's forces at ±0.06 Å, with one exponent for all of a carbon's H. It's rough for hydrogen-bonded groups."}, "known_errors": ["Against 31 measured bands of groups on semiconductors, r²SCAN+rVV10's wavenumbers (with anharmonicity for stretches of H, and otherwise harmonic) are a median 0.6% off, or 12 cm⁻¹, with 12 too high. 30 are within 6%, and the worst is 7% off. Of 23 differences of 20 cm⁻¹ or more between like bands, 23 have the right sign, and their median error is 30%. That passed our marks, which were a median of 2.5%, nine in ten within 6%, four signs in five, and differences to 50%.", "Intensities weren't checked on surfaces. In 21 measured bands of 8 small gases, r²SCAN+rVV10's are a median 18% off, and lie between 0.7 and 1.6 times the measured ones, which are themselves unsure by 10 to 20%.", "On 10 structures, letting one more shell of atoms move moved the bands above 1200 cm⁻¹ by a median of under 0.1% (at most 0.9%), and moved or split the lower ones by a median 0.7% (at most 7.4%). The former's intensities of over 10 km/mol changed by a median of under 1% (at most 87%).", "On 10 structures, a cutoff of 800 eV with finer grids (or on a metal a finer k-mesh and semicore shells) moved the bands above 1200 cm⁻¹ by a median 0.4% (at most 0.9%), and moved or split the lower ones by a median 0.2% (at most 2.1%). The former's intensities of over 10 km/mol changed by a median 3% (at most 25%).", "Wavenumbers are unscaled, and are for this one structure at rest, with its periodic images moving in phase. Overtones, Fermi resonances, line widths, temperature, other conformers and sites, and coupling to groups that are held are all left out."], "before_the_step": {"moving_atoms": "Ge₇H₇O₄", "modes_given": "21 of 54", "bands": [{"assignment": "O–H stretch of OH on Ge", "at": "O73 O75 O81 O83", "modes": 4, "harmonic_per_cm": {"r²SCAN+rVV10": 3757, "rev-vdW-DF2": 3621, "PBEsol": 3653}, "range_per_cm": [3753, 3762], "with_anharmonicity_per_cm": 3569, "harmonic_with_D_per_cm": 2735, "normal_intensity_km_per_mol": {"r²SCAN+rVV10": 66, "rev-vdW-DF2": 59, "PBEsol": 65}, "in_plane_intensity_km_per_mol": {"PBEsol": 170}, "bond_Å": {"r²SCAN+rVV10": 0.965, "rev-vdW-DF2": 0.976, "PBEsol": 0.976}, "force_constant_eV_per_Å2": 48.8}, {"assignment": "Ge–H stretch of GeH on three Ge", "at": "Ge51 Ge53 Ge54", "modes": 3, "harmonic_per_cm": {"r²SCAN+rVV10": 2072, "rev-vdW-DF2": 1978, "PBEsol": 2009}, "range_per_cm": [2066, 2072], "with_anharmonicity_per_cm": 1991, "harmonic_with_D_per_cm": 1475, "bond_Å": {"r²SCAN+rVV10": 1.539, "rev-vdW-DF2": 1.555, "PBEsol": 1.548}, "force_constant_eV_per_Å2": 15.2}, {"assignment": "bend of OH on Ge", "at": "O73 O75 O81 O83", "modes": 4, "harmonic_per_cm": {"r²SCAN+rVV10": 951, "rev-vdW-DF2": 917, "PBEsol": 916}, "range_per_cm": [927, 956], "harmonic_with_D_per_cm": 704}, {"assignment": "Ge–O stretch of OH on Ge", "at": "O73 O75 O81 O83", "modes": 4, "harmonic_per_cm": {"r²SCAN+rVV10": 659, "rev-vdW-DF2": 621, "PBEsol": 642}, "range_per_cm": [641, 660], "harmonic_with_D_per_cm": 645, "bond_Å": {"r²SCAN+rVV10": 1.81, "rev-vdW-DF2": 1.833, "PBEsol": 1.818}, "force_constant_eV_per_Å2": 18.8}, {"assignment": "bend of GeH on three Ge", "at": "Ge51 Ge53 Ge54", "modes": 6, "harmonic_per_cm": {"r²SCAN+rVV10": 546, "rev-vdW-DF2": 509, "PBEsol": 519}, "range_per_cm": [530, 557], "harmonic_with_D_per_cm": 390}], "agreement": "rev-vdW-DF2's wavenumbers lie a mean 4.9% below r²SCAN+rVV10's, and it agrees on the order of 1 of 1 pair of bands 20 to 200 cm⁻¹ apart. PBEsol's wavenumbers lie a mean 3.4% below r²SCAN+rVV10's, and it agrees on the order of 1 of 1 pair of bands 20 to 200 cm⁻¹ apart.", "positions_Å": "Ge49 6.20 5.12 14.03; Ge50 -2.28 -3.36 14.02; Ge51 5.14 0.51 14.05; Ge53 -0.51 -5.15 14.06; Ge54 2.31 -2.32 14.05; Ge55 0.54 -0.54 14.02; Ge56 3.38 2.30 14.01; O73 5.78 5.69 15.69; H74 5.15 5.09 16.11; O75 -2.64 -2.73 15.68; H76 -3.23 -3.33 16.16; H77 5.51 0.15 15.51; H79 -0.14 -5.51 15.51; H80 2.68 -2.68 15.51; O81 0.12 0.03 15.69; H82 -0.51 -0.57 16.10; O83 3.01 2.92 15.68; H84 2.43 2.32 16.15"}, "after_the_step": {"moving_atoms": "HfGe₇H₆O₄Cl₃", "modes_given": "26 of 63", "bands": [{"assignment": "O–H stretch of OH on Ge", "at": "O81", "modes": 1, "harmonic_per_cm": {"r²SCAN+rVV10": 3769, "rev-vdW-DF2": 3639, "PBEsol": 3668}, "with_anharmonicity_per_cm": 3582, "harmonic_with_D_per_cm": 2744, "normal_intensity_km_per_mol": {"r²SCAN+rVV10": 20, "rev-vdW-DF2": 18, "PBEsol": 21}, "in_plane_intensity_km_per_mol": {"PBEsol": 3.6}, "bond_Å": {"r²SCAN+rVV10": 0.964, "rev-vdW-DF2": 0.975, "PBEsol": 0.975}, "force_constant_eV_per_Å2": 49.1}, {"assignment": "O–H stretch of weakly hydrogen-bonded OH on Ge", "at": "O83", "modes": 1, "harmonic_per_cm": {"r²SCAN+rVV10": 3702, "rev-vdW-DF2": 3514, "PBEsol": 3445}, "with_anharmonicity_per_cm": 3510, "harmonic_with_D_per_cm": 2695, "normal_intensity_km_per_mol": {"r²SCAN+rVV10": 9.1, "rev-vdW-DF2": 6.9, "PBEsol": 4.9}, "in_plane_intensity_km_per_mol": {"PBEsol": 780}, "bond_Å": {"r²SCAN+rVV10": 0.969, "rev-vdW-DF2": 0.983, "PBEsol": 0.988}, "force_constant_eV_per_Å2": 47.5, "hydrogen_bond": "2.53 Å from H to O"}, {"assignment": "O–H stretch of weakly hydrogen-bonded OH on Ge and Hf", "at": "O73", "modes": 1, "harmonic_per_cm": {"r²SCAN+rVV10": 3634, "rev-vdW-DF2": 3501, "PBEsol": 3463}, "with_anharmonicity_per_cm": 3438, "harmonic_with_D_per_cm": 2644, "normal_intensity_km_per_mol": {"r²SCAN+rVV10": 23, "rev-vdW-DF2": 24, "PBEsol": 37}, "in_plane_intensity_km_per_mol": {"PBEsol": 18}, "bond_Å": {"r²SCAN+rVV10": 0.972, "rev-vdW-DF2": 0.983, "PBEsol": 0.987}, "force_constant_eV_per_Å2": 44.9, "hydrogen_bond": "2.42 Å from H to Cl"}, {"assignment": "Ge–H stretch of GeH on three Ge", "at": "Ge51 Ge53 Ge54", "modes": 3, "harmonic_per_cm": {"r²SCAN+rVV10": 2100, "rev-vdW-DF2": 2007, "PBEsol": 2034}, "range_per_cm": [2095, 2106], "with_anharmonicity_per_cm": 2021, "harmonic_with_D_per_cm": 1495, "bond_Å": {"r²SCAN+rVV10": 1.534, "rev-vdW-DF2": 1.549, "PBEsol": 1.543}, "force_constant_eV_per_Å2": 15.7}, {"assignment": "bend of OH on Ge and Hf", "at": "O73", "modes": 1, "harmonic_per_cm": {"r²SCAN+rVV10": 1054, "rev-vdW-DF2": 999, "PBEsol": 979}, "harmonic_with_D_per_cm": 761}, {"assignment": "bend of OH on Ge", "at": "O83", "modes": 1, "harmonic_per_cm": {"r²SCAN+rVV10": 983, "rev-vdW-DF2": 993, "PBEsol": 1039}, "harmonic_with_D_per_cm": 728}, {"assignment": "bend of OH on Ge", "at": "O81", "modes": 1, "harmonic_per_cm": {"r²SCAN+rVV10": 917, "rev-vdW-DF2": 882, "PBEsol": 882}, "harmonic_with_D_per_cm": 688}, {"assignment": "Hf–O stretch of O on Ge and Hf", "at": "O75", "share_percent": 55, "mixed_with": "Ge–O stretch of O on Ge and Hf (43%)", "modes": 1, "harmonic_per_cm": {"r²SCAN+rVV10": 789, "rev-vdW-DF2": 761, "PBEsol": 776}, "harmonic_with_D_per_cm": 803, "bond_Å": {"r²SCAN+rVV10": 1.905, "rev-vdW-DF2": 1.912, "PBEsol": 1.904}, "force_constant_eV_per_Å2": 22.6}, {"assignment": "Ge–O stretch of OH on Ge", "at": "O81 O83", "modes": 2, "harmonic_per_cm": {"r²SCAN+rVV10": 669, "rev-vdW-DF2": 616, "PBEsol": 635}, "range_per_cm": [656, 685], "by_field_per_cm": {"normal": 676, "in_plane": 666}, "harmonic_with_D_per_cm": 653, "bond_Å": {"r²SCAN+rVV10": 1.811, "rev-vdW-DF2": 1.84, "PBEsol": 1.827}, "force_constant_eV_per_Å2": 20.1}, {"assignment": "bend of OH on Ge and Hf", "at": "O73", "modes": 1, "harmonic_per_cm": {"r²SCAN+rVV10": 575, "rev-vdW-DF2": 554, "PBEsol": 574}, "harmonic_with_D_per_cm": 433, "normal_intensity_km_per_mol": {"r²SCAN+rVV10": 1.3, "rev-vdW-DF2": 0.7, "PBEsol": 1.2}}, {"assignment": "bend of GeH on three Ge", "at": "Ge51 Ge53 Ge54", "modes": 6, "harmonic_per_cm": {"r²SCAN+rVV10": 548, "rev-vdW-DF2": 510, "PBEsol": 516}, "range_per_cm": [528, 568], "harmonic_with_D_per_cm": 391, "normal_intensity_km_per_mol": {"r²SCAN+rVV10": 2.0, "rev-vdW-DF2": 2.4, "PBEsol": 5.4}}, {"assignment": "Ge–O stretch of OH on Ge and Hf", "at": "O73", "share_percent": 76, "modes": 1, "harmonic_per_cm": {"r²SCAN+rVV10": 503, "rev-vdW-DF2": 477, "PBEsol": 502}, "harmonic_with_D_per_cm": 500, "bond_Å": {"r²SCAN+rVV10": 1.915, "rev-vdW-DF2": 1.939, "PBEsol": 1.915}, "force_constant_eV_per_Å2": 9.1}, {"assignment": "Ge–O stretch of O on Ge and Hf", "at": "O75", "share_percent": 57, "mixed_with": "Hf–O stretch of O on Ge and Hf (40%)", "modes": 1, "harmonic_per_cm": {"r²SCAN+rVV10": 472, "rev-vdW-DF2": 442, "PBEsol": 448}, "harmonic_with_D_per_cm": 474, "normal_intensity_km_per_mol": {"r²SCAN+rVV10": 1.0, "rev-vdW-DF2": 1.5, "PBEsol": 1.8}, "bond_Å": {"r²SCAN+rVV10": 1.804, "rev-vdW-DF2": 1.821, "PBEsol": 1.808}, "force_constant_eV_per_Å2": 16.2}, {"assignment": "Hf–Cl stretch of Cl on Hf", "at": "Cl88", "modes": 1, "harmonic_per_cm": {"r²SCAN+rVV10": 381, "rev-vdW-DF2": 368, "PBEsol": 375}, "harmonic_with_D_per_cm": 380, "bond_Å": {"r²SCAN+rVV10": 2.33, "rev-vdW-DF2": 2.342, "PBEsol": 2.329}, "force_constant_eV_per_Å2": 14.5}, {"assignment": "torsion of OH on Ge", "at": "O83", "share_percent": 65, "modes": 1, "harmonic_per_cm": {"r²SCAN+rVV10": 376, "rev-vdW-DF2": 445, "PBEsol": 522}, "harmonic_with_D_per_cm": 274, "normal_intensity_km_per_mol": {"r²SCAN+rVV10": 0.2, "rev-vdW-DF2": 2.9, "PBEsol": 0.3}}, {"assignment": "Hf–O stretch of OH on Ge and Hf", "at": "O73", "share_percent": 57, "mixed_with": "antisymmetric Hf–Cl stretch of Cl on Hf (18%)", "modes": 1, "harmonic_per_cm": {"r²SCAN+rVV10": 373, "rev-vdW-DF2": 362, "PBEsol": 365}, "harmonic_with_D_per_cm": 366, "bond_Å": {"r²SCAN+rVV10": 2.21, "rev-vdW-DF2": 2.216, "PBEsol": 2.203}, "force_constant_eV_per_Å2": 4.4}, {"assignment": "antisymmetric Hf–Cl stretch of Cl on Hf", "at": "Cl89", "modes": 1, "harmonic_per_cm": {"r²SCAN+rVV10": 331, "rev-vdW-DF2": 321, "PBEsol": 326}, "harmonic_with_D_per_cm": 330, "bond_Å": {"r²SCAN+rVV10": 2.41, "rev-vdW-DF2": 2.415, "PBEsol": 2.404}, "force_constant_eV_per_Å2": 9.1}, {"assignment": "Hf–Cl stretch of Cl on Hf", "at": "Cl86", "modes": 1, "harmonic_per_cm": {"r²SCAN+rVV10": 306, "rev-vdW-DF2": 293, "PBEsol": 300}, "harmonic_with_D_per_cm": 304, "normal_intensity_km_per_mol": {"r²SCAN+rVV10": 0.8, "rev-vdW-DF2": 1.3, "PBEsol": 1.0}, "bond_Å": {"r²SCAN+rVV10": 2.418, "rev-vdW-DF2": 2.431, "PBEsol": 2.411}, "force_constant_eV_per_Å2": 8.3}], "agreement": "rev-vdW-DF2's wavenumbers lie a mean 3.0% below r²SCAN+rVV10's, and it agrees on the order of 40 of 41 pairs of bands 20 to 200 cm⁻¹ apart. PBEsol's wavenumbers lie a mean 0.5% below r²SCAN+rVV10's, and it agrees on the order of 36 of 41 pairs of bands 20 to 200 cm⁻¹ apart.", "positions_Å": "Ge49 6.29 5.08 13.96; Ge50 9.08 7.88 14.03; Ge51 5.13 11.82 14.07; Ge53 10.86 6.12 14.04; Ge54 2.29 9.01 14.06; Ge55 0.57 10.83 14.00; Ge56 3.32 13.57 14.04; O73 6.22 5.51 15.82; H74 6.58 4.75 16.31; O75 8.59 8.11 15.75; H77 5.51 11.48 15.52; H79 11.20 5.76 15.50; H80 2.57 8.67 15.53; O81 0.34 11.60 15.63; H82 0.00 10.98 16.29; O83 2.77 14.02 15.69; H84 2.06 13.42 15.97; Hf85 7.20 7.27 16.74; Cl86 5.42 8.27 15.44; Cl88 6.83 8.48 18.70; Cl89 8.45 5.45 17.68"}, "difference_spectrum": {"about": "r²SCAN+rVV10's harmonic spectrum of the moving groups alone, after the step less before, for a field along the normal, with Gaussian lines 20 cm⁻¹ wide at half height. These are its largest peaks above 1120 cm⁻¹ that come from the bands given, each as the km/mol of one line of the same height. A band that only shifts makes a loss beside a gain, though one of the two can be too low or too weak to be listed. Gases aren't included. Nor are any groups that were held, whose intensities can change by as much or more, as an adsorbate screens or turns them.", "peaks": [{"per_cm": 3778, "gain": 5.3, "mostly": "O–H stretch of OH on Ge"}, {"per_cm": 3756, "loss": 51, "mostly": "O–H stretch of OH on Ge"}, {"per_cm": 3702, "gain": 9.1, "mostly": "O–H stretch of weakly hydrogen-bonded OH on Ge"}, {"per_cm": 3634, "mostly": "O–H stretch of weakly hydrogen-bonded OH on Ge and Hf"}, {"per_cm": 2101, "mostly": "Ge–H stretch of GeH on three Ge"}, {"per_cm": 2072, "mostly": "Ge–H stretch of GeH on three Ge"}], "held_groups": "By PBEsol's forces in fields of ±0.1 V/Å, and with each bond as a local mode, the held bonds' stretches' summed normal intensity goes from 19 to 11 km/mol for 1 Ge–H."}, "run_times": ["r²SCAN+rVV10 relaxation in VASP, after a rough warm-up in PBEsol, 2 runs (84 to 87 atoms): 1,364 to 1,711 s each on 32 vCPUs (AMD EPYC, Intel Xeon).", "r²SCAN+rVV10 force constants and dipole derivatives by finite differences in VASP, after a rough warm-up in PBEsol, 14 runs (84 to 87 atoms): 1,651 to 8,878 s each on 32 vCPUs (AMD EPYC, Intel Xeon).", "r²SCAN+rVV10 forces in two fields along the normal in VASP, after a rough warm-up in PBEsol, 2 runs (84 to 87 atoms): 800 to 965 s each on 32 vCPUs (AMD EPYC).", "rev-vdW-DF2 relaxation in VASP, after a rough warm-up in PBEsol, 2 runs (84 to 87 atoms): 1,070 to 3,405 s each on 16 vCPUs (AMD EPYC).", "rev-vdW-DF2 force constants and dipole derivatives by finite differences in VASP, after a rough warm-up in PBEsol, 17 runs (84 to 87 atoms): 1,371 to 14,218 s each on 16 vCPUs (AMD EPYC, Intel Xeon).", "rev-vdW-DF2 forces in two fields along the normal in VASP, after a rough warm-up in PBEsol, 2 runs (84 to 87 atoms): 904 to 920 s each on 16 vCPUs (AMD EPYC, Intel Xeon).", "PBEsol relaxation in VASP, after a rough warm-up in PBEsol, 2 runs (84 to 87 atoms): 491 to 2,470 s each on 16 vCPUs (AMD EPYC).", "PBEsol force constants and dipole derivatives by finite differences in VASP, after a rough warm-up in PBEsol, 17 runs (84 to 87 atoms): 659 to 7,070 s each on 16 vCPUs (AMD EPYC, Intel Xeon).", "PBEsol Born charges by perturbation theory in VASP, after a rough warm-up in PBEsol, 2 runs (84 to 87 atoms): 3,752 to 5,831 s each on 16 vCPUs (AMD EPYC).", "PBEsol forces in two fields along the normal in VASP, after a rough warm-up in PBEsol, 2 runs (84 to 87 atoms): 613 to 698 s each on 16 vCPUs (AMD EPYC)."]}